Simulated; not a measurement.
{"material": "amorphous Sb₃₀Te₇₀", "family": "selector and phase-change alloys", "design": {"base": "Te", "second": "Sb", "second_percent": 30, "third": null, "third_percent": 0, "fourth": null, "fourth_percent": 0}, "nominal_atomic_percent": {"Sb": 30.0, "Te": 70.0}, "method": "One cell of this glass, which learned potentials quenched from the melt and DFT then relaxed. One cell's values scatter about the glass's. The melts were cooled under a load, which was chosen to bring six trial glasses near their measured densities. So fast a quench leaves more disorder than a real glass has, and the composition may really crystallise or unmix. The cells were relaxed in r²SCAN+rVV10 at one k-point, without spin, first by VASP and then more tightly by our DFT code, which moved this cell's atoms by up to 1.01 Å. The density, the neighbours, the spectrum and HSE06's levels are our DFT code's, of the cells as it left them. The moduli, the formation energy and any dielectric constant are VASP's, of the cells as VASP had left them. A cell counts as relaxed if no force is over 0.15 eV/Å. A learned potential proposes how the ions follow a strain or a field, and directions in which it slides are pinned. That can leave one cell's modulus a fifth too high. The moduli are Voigt's averages, an upper bound. Neighbours are counted within 0.4 Å of the sum of their covalent radii but not across four-membered rings, and their means are over the atoms. The mean bond length averages each kind of bond's median. The formation energy is from the elements' crystals and molecules, whose runs had their own cutoff and k-meshes, with no correction. The electrons' responses are plain r²SCAN's. The spectrum is our DFT code's, of independent electrons on a 2×2×2 mesh, with the empty bands raised by HSE06's shift. Tauc's line is fitted where α is 100,000 to 400,000 per cm. The index is at 1550 nm, from that spectrum alone. The index leaves out the defects' absorption, below the Tauc gap or under 0.25 eV in r²SCAN. From that cut up to the foot of the range of Tauc's fit, or to 0.2 eV above the cut if that is higher, ε₂ is capped by a curve of Tauc's form, (1 − cut/E)², which is scaled to meet the spectrum there, so that ε₂ falls to zero with no step. That shape is a choice. The cut, and the share of ε₂ that the cap keeps, are the whole glass's. A nearly gapless cell's index can be a fifth from the others'. In plain r²SCAN this cell's gap is 0.32 eV at Γ, but 0.12 eV on the spectrum's mesh, so a gap at Γ overstates its band gap.", "check_against_measurements": {"summary": "Against measurements on chalcogenide films and glasses, this method's mean error, and its root-mean-square error in a change, were: density 3% low and 4% (32 cases, and 1 with no value); Young's modulus 14% low and 20% (32 cases); index 7% high and 11% (18 cases); dielectric constant κ 4% high and 24% (8 cases, and 2 with no value); Tauc gap 22% low and 29% (27 cases). Over amorphous materials of all sorts, they were 1% high and 2% for 50 bond lengths, and 1% high and 13% for 53 coordination numbers. Between like materials the Tauc gap did no better than predicting no change. There were too few cases to judge dielectric constant κ. No formation energy or thermal conductivity was compared. The check didn't have the cap on the spectrum, or our DFT code's relaxation, spectra and levels, so the errors with those are untested.", "properties": {"density": {"bar": "met", "least_change_taken_as_resolved": "10%"}, "Young's modulus": {"bar": "missed, with an error in a change of 20%, against a bar of 13% and 44% for predicting no change", "least_change_taken_as_resolved": "22%"}, "refractive index": {"bar": "missed, with an error in a change of 11%, against a bar of 3.5% and 22% for predicting no change", "least_change_taken_as_resolved": "13%"}, "mean bond length": {"bar": "missed, with an error in a change of 2.7% among films, against a bar of 2% and 22% for predicting no change", "least_change_taken_as_resolved": "4%"}, "mean coordination number": {"bar": "missed, with an error in a change of 13% (15% among films), against a bar of 10% and 69% for predicting no change", "least_change_taken_as_resolved": "17%"}}, "failed": {"Tauc gap, between like materials": "an error in a change of 29%, against a bar of 9% and 24% for predicting no change"}}, "atoms_in_the_cell": {"Sb": 30, "Te": 70}, "density_g_per_cm3": 5.869, "youngs_modulus_gpa": null, "mean_coordination": 2.58, "mean_bond_length_angstrom": 2.875, "formation_energy_ev_per_atom": 0.029, "refractive_index": 4.895, "tauc_gap_ev": 0.701, "bulk_modulus_gpa": null, "shear_modulus_gpa": null, "hse06_gap_between_levels_at_gamma_ev": 0.471, "failures": [], "structure_from_the_learned_potential": {"cubic_cell_side_angstrom": 15.07, "positions_angstrom": {"Sb": [[2.413, 5.234, 1.965], [10.937, 1.24, 6.741], [6.938, 1.107, 6.747], [13.778, 4.972, 8.469], [9.789, 5.768, 14.835], [3.04, 4.852, 11.91], [11.83, 10.284, 10.646], [14.941, 1.45, 8.114], [3.895, 13.287, 15.036], [14.919, 1.491, 0.511], [7.551, 0.655, 13.022], [14.61, 7.248, 11.392], [9.202, 12.388, 13.052], [14.298, 3.6, 4.212], [4.967, 7.966, 2.9], [8.632, 13.324, 1.954], [4.322, 0.301, 3.85], [0.456, 10.241, 8.802], [7.152, 3.336, 2.902], [12.563, 12.519, 0.149], [9.267, 9.39, 1.419], [11.746, 0.435, 2.73], [0.655, 13.206, 5.647], [8.873, 8.973, 8.541], [3.686, 2.122, 0.19], [6.435, 5.738, 7.294], [4.693, 10.899, 12.233], [3.67, 7.684, 9.27], [4.021, 13.86, 8.013], [2.22, 10.504, 3.33]], "Te": [[4.149, 4.807, 8.768], [1.975, 0.04, 13.979], [14.679, 6.125, 2.524], [2.324, 0.329, 6.328], [5.212, 10.758, 2.802], [7.34, 13.077, 9.363], [11.069, 7.118, 1.886], [10.27, 3.437, 5.1], [2.689, 7.612, 12.122], [10.261, 14.768, 0.1], [9.72, 2.545, 12.247], [9.905, 12.643, 7.982], [4.911, 8.259, 6.396], [7.234, 7.222, 1.237], [13.32, 0.758, 5.298], [11.011, 11.845, 2.668], [12.56, 3.045, 1.862], [0.999, 7.458, 8.331], [13.031, 1.14, 13.325], [6.748, 10.264, 7.164], [1.567, 4.192, 14.363], [5.056, 1.209, 8.964], [9.655, 7.007, 6.669], [8.595, 0.348, 10.425], [14.534, 10.39, 11.533], [11.109, 10.412, 13.684], [1.403, 1.504, 10.505], [6.075, 13.709, 5.519], [1.9, 13.816, 10.144], [2.974, 7.885, 0.889], [10.557, 9.136, 5.112], [14.557, 13.215, 8.325], [12.057, 7.118, 9.999], [12.561, 12.03, 6.462], [14.986, 4.378, 11.101], [7.339, 11.582, 0.001], [8.752, 3.843, 8.19], [14.472, 10.318, 0.643], [12.414, 5.293, 5.586], [5.184, 2.195, 12.496], [13.477, 7.187, 14.049], [7.905, 10.676, 11.144], [9.046, 3.229, 0.707], [8.071, 9.88, 4.034], [0.942, 3.789, 6.938], [14.222, 10.434, 3.362], [12.364, 2.536, 9.093], [7.834, 5.933, 3.848], [5.826, 4.981, 13.008], [2.363, 13.285, 2.718], [11.516, 13.174, 10.37], [5.924, 0.428, 1.39], [5.222, 4.556, 1.191], [8.479, 8.252, 12.708], [13.754, 13.649, 12.616], [12.766, 9.526, 7.877], [9.06, 0.669, 4.278], [5.206, 2.84, 5.318], [14.261, 14.217, 1.954], [0.765, 7.458, 4.689], [2.402, 11.016, 6.141], [8.426, 4.612, 10.867], [2.024, 2.143, 2.741], [5.902, 7.994, 13.719], [7.0, 7.184, 9.708], [3.029, 5.857, 4.977], [3.456, 10.808, 9.674], [2.458, 11.043, 13.937], [12.128, 4.835, 13.436], [5.108, 13.738, 12.28]]}}, "structure_relaxed_by_dft": {"cubic_cell_side_angstrom": 15.27, "positions_angstrom": {"Sb": [[2.481, 5.643, 2.389], [11.04, 1.184, 6.873], [6.858, 1.451, 7.011], [14.054, 5.032, 8.415], [9.881, 6.087, 15.179], [2.527, 4.891, 12.036], [12.047, 10.505, 10.818], [15.151, 1.365, 8.116], [3.994, 13.412, 15.145], [15.147, 1.375, 0.322], [7.841, 0.895, 13.087], [14.692, 7.421, 11.657], [9.366, 12.628, 13.176], [14.546, 3.425, 4.237], [5.072, 8.662, 3.046], [8.634, 13.648, 1.883], [4.577, 0.362, 3.641], [0.507, 10.362, 8.881], [7.294, 3.63, 2.597], [12.694, 12.631, 0.129], [9.515, 9.733, 1.414], [12.007, 0.553, 2.701], [0.502, 13.146, 5.638], [9.122, 9.006, 8.634], [3.669, 2.212, 15.224], [6.698, 5.666, 7.59], [4.858, 11.063, 12.232], [4.081, 7.82, 9.329], [3.83, 14.124, 7.965], [1.695, 9.762, 3.85]], "Te": [[4.268, 4.964, 8.92], [2.046, 15.183, 14.063], [15.002, 6.086, 2.895], [2.091, 0.182, 6.115], [5.058, 11.566, 3.214], [7.045, 13.295, 9.75], [11.241, 7.405, 1.984], [10.336, 3.263, 5.096], [2.421, 7.636, 12.285], [10.375, 15.042, 0.111], [10.114, 2.52, 12.234], [10.216, 12.685, 8.251], [5.138, 8.496, 6.648], [7.042, 7.722, 1.195], [13.4, 0.645, 5.381], [11.127, 11.943, 2.596], [12.901, 3.055, 1.763], [1.305, 7.534, 8.549], [13.3, 0.971, 13.425], [6.986, 10.44, 7.398], [1.561, 4.187, 14.676], [4.941, 1.167, 9.058], [9.659, 7.053, 6.642], [8.703, 0.144, 10.522], [14.742, 10.445, 11.712], [11.199, 10.546, 13.776], [1.31, 1.391, 10.574], [6.915, 14.204, 5.621], [1.938, 13.978, 10.125], [2.875, 8.29, 1.223], [10.525, 9.329, 5.319], [14.498, 13.231, 8.253], [12.169, 7.207, 9.962], [12.407, 12.178, 6.596], [15.065, 4.415, 11.201], [7.486, 11.845, 15.249], [8.665, 3.825, 8.645], [14.756, 10.634, 0.592], [12.498, 5.006, 5.499], [5.569, 2.518, 12.326], [13.566, 7.472, 14.263], [8.036, 10.995, 11.204], [9.333, 3.45, 0.689], [8.213, 10.133, 3.989], [0.977, 3.674, 6.978], [14.223, 10.112, 3.253], [12.587, 2.685, 9.091], [7.661, 6.247, 3.609], [6.461, 4.808, 13.559], [2.453, 12.327, 2.624], [11.911, 13.355, 10.703], [6.214, 0.541, 1.308], [5.227, 4.669, 0.824], [8.327, 8.37, 12.88], [14.15, 13.676, 12.765], [12.978, 9.336, 8.068], [9.167, 0.256, 4.533], [5.049, 2.703, 5.178], [14.415, 14.4, 1.978], [0.49, 7.219, 5.649], [2.315, 11.138, 6.426], [8.898, 4.869, 11.227], [2.413, 2.051, 2.529], [5.765, 8.551, 13.789], [7.283, 7.246, 9.946], [3.048, 6.187, 5.219], [3.545, 10.984, 9.722], [2.71, 11.111, 14.037], [12.1, 5.182, 13.65], [5.285, 13.921, 12.574]]}}, "structure_as_vasp_had_left_it": {"cubic_cell_side_angstrom": 15.258, "positions_angstrom": {"Sb": [[2.4, 5.333, 1.912], [11.214, 1.314, 6.958], [7.031, 1.303, 6.923], [14.055, 5.123, 8.492], [9.942, 6.162, 15.201], [2.798, 4.891, 12.002], [11.986, 10.441, 10.808], [0.027, 1.481, 8.142], [3.978, 13.29, 15.139], [15.213, 1.31, 0.562], [7.887, 0.922, 13.198], [14.768, 7.433, 11.522], [9.257, 12.569, 13.26], [14.564, 3.474, 4.313], [4.976, 8.266, 2.987], [8.723, 13.572, 2.059], [4.507, 0.339, 3.845], [0.417, 10.364, 8.773], [7.379, 3.396, 2.626], [12.805, 12.641, 0.028], [9.407, 9.774, 1.64], [11.909, 0.375, 2.744], [0.489, 13.317, 5.69], [8.898, 9.071, 8.501], [3.754, 2.134, 0.156], [6.399, 5.757, 7.65], [4.653, 10.861, 12.22], [3.643, 7.805, 9.38], [3.977, 14.035, 7.925], [1.84, 10.429, 3.331]], "Te": [[4.024, 4.881, 8.996], [2.164, 0.035, 14.134], [14.9, 6.069, 2.494], [2.248, 0.277, 6.212], [4.978, 11.081, 2.882], [7.434, 13.112, 9.727], [11.343, 7.589, 1.957], [10.446, 3.396, 5.224], [2.647, 7.658, 12.289], [10.316, 15.056, 0.214], [9.95, 2.653, 12.161], [9.987, 12.796, 8.237], [4.879, 8.352, 6.544], [7.345, 7.493, 1.404], [13.521, 0.758, 5.395], [11.123, 12.0, 2.694], [12.84, 2.913, 1.867], [1.0, 7.558, 8.383], [13.31, 0.954, 13.654], [6.649, 10.378, 7.336], [1.475, 4.137, 14.589], [5.232, 0.979, 9.089], [9.531, 6.937, 6.757], [8.83, 0.319, 10.624], [14.722, 10.508, 11.589], [11.224, 10.62, 13.885], [1.377, 1.494, 10.648], [6.566, 14.116, 5.586], [2.032, 14.063, 10.118], [3.032, 8.004, 0.956], [10.358, 9.31, 5.475], [14.628, 13.347, 8.35], [12.263, 7.107, 9.974], [12.603, 12.186, 6.633], [15.223, 4.482, 11.227], [7.449, 11.764, 0.104], [8.584, 3.977, 8.596], [14.668, 10.472, 0.514], [12.609, 5.155, 5.619], [5.447, 2.344, 12.578], [13.56, 7.527, 14.136], [8.068, 10.818, 11.347], [9.345, 3.489, 0.597], [7.973, 10.111, 4.191], [1.064, 3.784, 6.901], [14.142, 10.266, 3.211], [12.634, 2.656, 9.153], [7.911, 5.903, 3.829], [6.102, 4.927, 13.456], [2.173, 13.237, 2.531], [11.661, 13.268, 10.561], [5.987, 0.418, 1.319], [5.305, 4.744, 0.981], [8.657, 8.137, 12.987], [14.111, 13.687, 12.796], [12.874, 9.564, 8.001], [9.411, 0.459, 4.243], [5.23, 2.772, 5.208], [14.719, 14.178, 2.135], [0.705, 7.471, 4.693], [2.245, 11.111, 6.112], [8.564, 5.062, 11.169], [2.349, 2.177, 2.728], [6.137, 8.187, 14.073], [6.994, 7.393, 9.958], [3.046, 5.995, 4.922], [3.387, 10.939, 9.667], [2.492, 11.119, 14.007], [12.122, 5.199, 13.631], [5.347, 13.618, 12.544]]}}, "notes_on_the_results": {"why_null": "Values of youngs_modulus_gpa, bulk_modulus_gpa and shear_modulus_gpa that aren't known to be sound are left out."}, "run_times": ["melt and quench on a learned NEP in LAMMPS, and an anneal on PET-MAD-S 1.6, 6 runs (100 atoms): 824 to 1,318 s each on 4 vCPUs (AMD EPYC).", "r²SCAN+rVV10 relaxation in our DFT code, 6 runs (100 atoms): 191 to 348 s each on 8 vCPUs (AMD EPYC, Intel Xeon).", "r²SCAN optical spectrum and HSE06 levels in our DFT code, 6 runs (100 atoms): 181 to 513 s each on 16 vCPUs (AMD EPYC, Intel Xeon)."]}